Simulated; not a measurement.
{"formula": "MgHfMoO6", "space_group": "P4_2nm", "property": "point defect", "of": {"defect": "Hf vacancy"}, "method": {"name": "r²SCAN supercell at one k-point, searched from several starting structures in PBEsol, corrected for its size, and set against HSE06's band edges", "program": "VASP 6.6.1, with our DFT code for the band edges and the permittivity, and pydefect 0.10.1 for the correction"}, "notes": ["At a charge of −2 or above, the vacancy's holes can bond the anions around it in many ways. So further starting structures brought those anions together, or moved one towards the empty site. The most promising new structures, if any, were also relaxed in r²SCAN, and count where it finds them clearly lower. A still lower one isn't ruled out.", "Each charge's spin was chosen at a k-point that splits degenerate levels, and in PBEsol unless another came close there, so a higher one may be the true one. Only the nearest neighbours are listed, so longer bonds may be left out. In such a compound of Mo, HSE06's gap may be too wide as well as too narrow, and the levels' depths err with it. The edges' error also passes into the formation energies of charged states, and of those with a shallow or localised carrier.", "The remaining notes are on the crystal's structure and ground state.", "The gap in r²SCAN is typically 20 to 30% too narrow, by our tests."], "caution": "Some of these results are doubtful; see the notes after them.", "structure": {"cell": {"a": 4.736, "c": 9.207}, "sites": [["Mg", "2a", 0, 0, 0], ["Hf", "2a", 0, 0, 0.3319], ["Mo", "2a", 0, 0, 0.6672], ["O", "4c", 0.1904, 0.1904, 0.5139], ["O", "4c", 0.1921, 0.1921, 0.8217], ["O", "4c", 0.2119, 0.2119, 0.1702]], "relaxed_in": "r²SCAN", "starting_structure": "a calculated one from the Alexandria database"}, "values": {"host_band_gap_eV": 3.08, "stable_charges": [1, -4], "further_charges_may_be_stable": true, "transition_levels": [{"charges": "+1/-4", "above_valence_band_eV": 1.1, "below_conduction_band_eV": 1.97}], "formation_energy_with_fermi_level_at_valence_band_top_eV": {"+1": 3.56, "0": 4.7, "-1": 6.02, "-2": 7.71, "-4": 9.08}, "formation_energy_with_fermi_level_in_mid_gap_eV": 2.92, "growth_for_these_energies": {"favours_the_defect": "most", "chemical_potentials_from_elements_at_0_K_eV": {"Hf": -9.21}, "in_equilibrium_with": ["the phases into which the crystal would decompose, in its place", "O₂ gas at 1000 K and 1 bar", "solid HfO₂ from the Materials Project"]}, "opposite_growth": {"chemical_potentials_from_elements_at_0_K_eV": {"Hf": -6.55}, "in_equilibrium_with": ["the phases into which the crystal would decompose, in its place", "solid HfO₂ from the Materials Project", "solid MgMoO₄ from the Materials Project", "solid MgO from the Materials Project", "solid Mg₂Mo₃O₈ from our own calculations"], "adds_to_formation_energy_eV": 2.66}, "unpaired_electrons": {"+1": 1, "-4": 0}}, "ground_state": {"method": "r²SCAN", "program": "our DFT code", "energy_above_hull_meV_per_atom": 98, "magnetic_order": "none"}, "notes_on_the_results": {"notes": ["Charges from +2 to −4 were calculated, in a supercell of 72 atoms whose images lie 9.5 Å apart. There, at one mean-value k-point, away from Γ, VASP relaxed 52 defect structures with PBEsol, and then, with r²SCAN, the best at each charge that the defect held. A relaxation stops, often at its first step in the second functional, once it is predicted to gain under 4 meV more in the first or 8 meV in the second, and that gain is counted. One that runs out of steps may have up to 50 meV left. The size correction (after Kumagai and Oba) uses a static permittivity taken as 35 to 47 by axis. In our DFT code's perturbation theory with r²SCAN a polar vibration is too near zero in frequency to fix the permittivity, and that vibration is taken as real and very soft.", "Aligned by the mean electrostatic potential, HSE06's valence-band top lies 0.69 eV below r²SCAN's, and its conduction-band bottom 0.25 eV above r²SCAN's, whose gap is 2.14 eV with the supercell's settings. These values leave out spin–orbit coupling, which hardly changes the ground state's gap. Unless it is said below, a deep level stays put while those edges move, so its depth changes by that edge's shift.", "The level (+1/−4) takes more than one electron at once (negative U), and there the charge 0 lies 0.04 eV higher, −1 lies 0.26 eV higher, −2 lies 0.84 eV higher and −3 lies 0.62 eV higher with its hole self-trapped (and its self-interaction taken out).", "At a charge of −4, its 6 nearest O (at first 2.06 to 2.11 Å away) move about 0.15 Å outwards. At a charge of +1, with one unpaired electron and 94% of the atoms' spin on three O, one O atom nearby moves 2.0 Å, into the empty site, and then has 2 O at 1.35 Å.", "These energies put the crystal 98 meV per atom above its competing phases of other formulas, so it is taken as level with them, which narrows the chemical potentials' range or fixes them.", "At a charge of +1 the defect can capture an electron from the conduction-band bottom, which frees 1.93 eV. Its luminescence isn't settled, since with the atoms held the charge of 0 didn't stay on the defect, so these numbers are only for information. The atoms then rearrange, by 16.0 amu^½ Å in mass-weighted distance, and give 2.08 eV to phonons, which is more than that, so it gives off no light. Of that relaxation, 0.19 eV is the correction for the cell's size, mostly for the ions' polarisation beyond it. The motion and its forces are only those within the cell. An atom moves by 1.5 Å or more, so that distance is too long if a like site lies nearer. By the forces that set off that motion, the phonons' mean energy is 15 meV, and so the Huang–Rhys factor is 143. The two states' parabolas cross 0.00 eV up, which is the classical barrier to capture without light. Any error in HSE06's gap passes into these energies. This capture is at the level (+1/0), 1.14 eV above the valence-band top and 1.93 eV below the conduction-band bottom. That isn't among the levels above, since the state at a charge of 0 misses being stable by 0.04 eV where it comes nearest. In that state, with two unpaired electrons and 88% of the atoms' spin on two O, one O atom nearby moves 1.7 Å towards the site, and then has 1 O at 1.23 Å.", "These further numbers aren't settled. A state at a charge of +2 isn't counted, since this method can't put a further, loosely held hole on the same footing as the trapped first one. If it is counted, then by r²SCAN's own states, at +2, +1, 0, −1, −2 and −4, without the trapped one, (+2/+1) lies 0.27 eV above the valence-band top.", "With the Fermi level at the valence-band top, the formation energy is 8.59 eV at a charge of −3. By these runs that charge is never stable.", "O₂ is taken as no richer than at 1000 K and 1 bar, and all else is at 0 K. With the Fermi level less than 0.81 eV below the conduction-band bottom its energy is below zero, so it would form until it had pushed the Fermi level back. No growth is in equilibrium with so unstable a crystal. Its own atoms' chemical potentials are on average 0.10 eV higher than those that are used, and one element's may be many times that, which would shift the formation energies, but not the levels."], "on_the_method": {"known_error": "This sort of defect wasn't checked systematically, but donors' levels deeper than 0.1 eV were 0.4 eV from measured ones on average, and anion vacancies' 0.6 eV; formation energies were 0.5 eV off for Schottky and Frenkel pairs, nearly all in halides, and a like calculation of neutral oxygen vacancies was 0.8 eV off."}}, "run_times": {"this_property": ["Our DFT code, r²SCAN single point (18 atoms, 75 k-points): 22 s on 4 vCPUs (Intel Xeon).", "Our DFT code, HSE06 single point with band energies (18 atoms, 75 k-points, bands at 2 k-points): 39 s on 16 vCPUs (AMD EPYC).", "Our DFT code, r²SCAN single point with band energies (18 atoms, 108 k-points, bands at 4 k-points): 36 s on 4 vCPUs (Intel Xeon).", "Our DFT code, r²SCAN DFPT Γ-point phonons, permittivity and Born charges with their ground state (18 atoms, 64 k-points, further k-points of its own for the field's response): 77 s on 16 vCPUs (Intel Xeon).", "Our DFT code, r²SCAN DFPT Γ-point phonons with their ground state (18 atoms, 294 k-points): 3.0 min on 16 vCPUs (AMD EPYC).", "pydefect, finite-size charge corrections, 50 runs: 2 to 3 s each on 4 vCPUs, summing to 1.8 min.", "Its runs, timed or not, include those on the perfect crystal, and any on an element, but not those behind its hull of competing phases."]}}